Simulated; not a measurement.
{"formula": "Pd6Cu5Ga", "space_group": "Cmmm", "property": "relaxed structure and formation energy", "method": {"name": "r²SCAN", "program": "dft", "known_error": "On alloys and other crystals with few anions or none in our tests, it missed measured formation enthalpies by 0.05 eV per atom and volumes by 1.5% on average. Its competing phases and elements may have used any of our builds. Put on one zero, their energies agreed within 0.13 meV per atom in nine of ten, but about one magnetic run in fifty ended in another state."}, "notes": ["A learned potential took the relaxation's first steps, and DFT finished it. No distortion of lower symmetry was looked for, except any that an order of spins or orbitals brings, so the crystal may be unstable against one.", "The hull is built from a list of measured and predicted phases of these elements, in the same method. Most of those were relaxed by a learned potential and then loosely by DFT, which in a few left the potential's cell as it was.", "In our tests the cohesive energies of 22 transition metals missed by 0.4 eV per atom on average, and a compound carries its elements' errors in proportion.", "The states at the Fermi level are averaged over about 0.1 eV.", "A label such as Pd1 counts that element's sites, in the structure's order.", "The formation energy is relative to fcc Pd (ferromagnetic in r²SCAN, unlike the real metal; the moments lower that metal by about 10 meV per Pd atom), fcc Cu and α-Ga.", "Our list of phases has no other structure of this formula, so none was compared."], "values": {"formation_energy_eV_per_atom": -0.286, "energy_above_hull_meV_per_atom": 0, "cohesive_energy_eV_per_atom": 4.19, "band_gap_eV": 0.0, "states_at_fermi_level_per_eV_per_atom": 0.23, "unenhanced_sommerfeld_coefficient_mJ_per_K2_per_mol_of_atoms": 0.55, "density_g_per_cm3": 10.64, "volume_Å3_per_atom": 13.34, "magnetic_order": "none", "dimensions_of_bonding": 3, "is_polar": false, "nearest_neighbours_Å": {"Pd–Cu": 2.56, "Pd–Ga": 2.57}, "neighbours": {"Pd1": "2 Ga at 2.57 Å, 6 Cu (4 at 2.60 and 2 at 2.62 Å) and 6 Pd (1 at 2.94, 4 at 2.97 and 1 at 3.03 Å)", "Pd2": "7 Cu at 2.56 to 2.60 Å, 1 Ga at 2.57 Å and 6 Pd (2 at 2.97, 2 at 2.99 and 2 at 3.02 Å)", "Cu1": "8 Pd (4 at 2.57 and 4 at 2.60 Å), 2 Ga at 2.99 Å and 4 Cu at 2.99 Å", "Cu2": "8 Pd (4 at 2.59 and 4 at 2.60 Å) and 6 Cu (2 at 2.98 and 4 at 2.99 Å)", "Cu3": "8 Pd (2 at 2.56, 4 at 2.59 and 2 at 2.62 Å), 4 Cu (2 at 2.91 and 2 at 2.99 Å) and 2 Ga at 3.03 Å", "Ga": "8 Pd at 2.57 Å and 6 Cu (2 at 2.99 and 4 at 3.03 Å)"}, "lowest_mixture_of_other_formulas": [{"formula": "Pd4Cu3Ga", "space_group": "I4/mmm", "share_of_atoms": 0.667, "formation_energy_eV_per_atom": -0.349, "structure_is_from": "Alexandria"}, {"formula": "PdCu", "space_group": "Pm-3m", "share_of_atoms": 0.333, "formation_energy_eV_per_atom": -0.124, "structure_is_from": "the Materials Project"}], "energy_above_that_mixture_meV_per_atom": -12}, "structure": {"cell": {"a": 4.228, "b": 12.676, "c": 5.974}, "sites": [["Pd", "4k", 0, 0, 0.2539], ["Pd", "8n", 0, 0.3353, 0.25], ["Cu", "2b", 0.5, 0, 0], ["Cu", "4i", 0, 0.1671, 0], ["Cu", "4j", 0, 0.1711, 0.5], ["Ga", "2c", 0.5, 0, 0.5]], "relaxed_in": "r²SCAN", "before_relaxation": {"source": "a calculated one from the Open Quantum Materials Database", "space_group": "Cmmm", "cell": {"a": 4.281, "b": 12.841, "c": 6.068}, "sites": [["Pd", "4k", 0, 0, 0.2542], ["Pd", "8n", 0, 0.3353, 0.2502], ["Cu", "2b", 0.5, 0, 0], ["Cu", "4i", 0, 0.1671, 0], ["Cu", "4j", 0, 0.1711, 0.5], ["Ga", "2c", 0.5, 0, 0.5]]}}, "notes_on_the_results": {"notes": ["The relaxed crystal is itself among the listed phases, one from OQMD.", "No lower state came from starting with parallel spins."]}, "run_times": {"relaxation_and_ground_state": ["The learned potential PET-MAD, first guess at the structure, which DFT may not use (12 atoms): 7 s on 4 vCPUs (Intel Xeon).", "r²SCAN single point, 5 runs (12 atoms): from 14 s (192 k-points, light settings) to 38 s (540 k-points) on 4 vCPUs (AMD EPYC), summing to 2.0 min.", "r²SCAN relaxation (12 atoms, 216 k-points, 6 steps): 13 s on 16 vCPUs (AMD EPYC).", "r²SCAN single point with band energies (12 atoms, 270 k-points, bands at 244 k-points): 16 s on 16 vCPUs (AMD EPYC).", "Together these used 16 vCPU-minutes."]}}